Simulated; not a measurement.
{"formula": "CsLuP2Se7", "space_group": "C2", "property": "refractive index and optical absorption", "method": {"name": "r²SCAN+rVV10 by independent particles, moved to HSE06's gap, without excitons, local fields, phonons or spin–orbit coupling", "program": "dft", "known_error": "In our tests on 54 crystals with direct gaps over 1.2 eV, it missed the refractive index measured below the gap by 3% on average, while Abbe numbers were about a quarter too high, and absorption near the edge was often only half the measured."}, "notes": ["Local fields, which are strong in a molecule or a molecular ion, would lower the index most along its bonds, and can halve the birefringence.", "The onsets share the error of HSE06's gap. In our tests on 150 semiconductors to which it gave 1 to 4 eV, HSE06 missed the measured gap by 0.3 eV on average, and was up to about 1 eV too narrow in ionic ones.", "The remaining notes are on the crystal's structure and ground state.", "The gap in r²SCAN+rVV10 is typically 20 to 30% too narrow, by our tests."], "structure": {"cell": {"a": 9.312, "b": 10.425, "c": 6.866, "beta": 99.34}, "sites": [["Cs", "2a", 0, 0, 0], ["Lu", "2b", 0, 0.6098, 0.5], ["P", "4c", 0.1936, 0.2554, 0.5938], ["Se", "2b", 0, 0.1181, 0.5], ["Se", "4c", 0.1253, 0.4173, 0.7579], ["Se", "4c", 0.1626, 0.6366, 0.1956], ["Se", "4c", 0.2088, 0.789, 0.6693]], "relaxed_in": "r²SCAN+rVV10", "starting_structure": "a calculated one from the Open Quantum Materials Database"}, "values": {"refractive_index_at_long_wavelengths": 2.39, "electronic_permittivity": 5.7, "refractive_index_at_589_nm": 2.6, "refractive_index_at_589_nm_by_polarisation": {"nearly perpendicular to the ab plane": 2.52, "along b": 2.57, "at 4° from a": 2.69}, "birefringence_at_long_wavelengths": 0.093, "birefringence_at_589_nm": 0.173, "abbe_number": null, "onset_of_direct_absorption_at_1_per_μm_eV": 2.52, "onset_above_band_gap_eV": 0.32, "onset_of_direct_absorption_at_10_per_μm_eV": 2.87, "direct_absorption_at_589_nm_per_μm": 0, "efficiency_of_an_ideal_solar_cell_0.5_μm_thick_by_direct_absorption_percent": 11.7}, "ground_state": {"method": "r²SCAN+rVV10", "program": "dft", "energy_above_hull_meV_per_atom": 0, "magnetic_order": "none"}, "notes_on_the_results": {"notes": ["Every transition is moved up by 0.59 eV, which makes the least direct gap 2.20 eV, as in HSE06. That is also its band gap.", "The transition across r²SCAN+rVV10's least direct gap, at Γ, is weak: its Kane energy 2|p|²/m is 0.02 eV, as a mean over polarisations. The first transition at that point whose mean Kane energy is 1 eV or more lies 0.33 eV higher.", "Direct absorption that is under 1 per μm, but can still matter in a thick piece, begins at the least direct gap of 2.20 eV.", "The polarisations' onsets lie close together: their spread, from where one reaches 1 per μm to where all do, is 0.06 eV.", "Up to 9 eV, the mean ε₂, smoothed by 0.1 eV, has peaks of 6.2 at 5.7 eV and 7.7 at 7.7 eV.", "The mean index rises by 0.2874 from 656 to 486 nm, for an Abbe number of 5.6, which doesn't count, since the crystal absorbs at or near those wavelengths.", "Sunlight (AM1.5G) offers 10.6 mA/cm² above the band gap of 2.20 eV, of which a film 500 nm thick on a mirror, with no reflection at its front, absorbs 6.7. With only the radiative loss of a perfect absorber with that gap, a film's efficiency would be 11.7%."]}, "run_times": {"this_property": ["HSE06 single point with band energies (11 atoms, 36 k-points, bands at 5 k-points): 68 s on 16 vCPUs (Intel Xeon).", "r²SCAN+rVV10 single point with independent-particle optics (11 atoms, 48 k-points, 24-point k-mesh for the optics, 141 bands, k·p interpolation between the k-points): 1.7 min on 4 vCPUs (Intel Xeon).", "r²SCAN+rVV10 single point with independent-particle optics (11 atoms, 48 k-points, 1 k-point for the optics, 27 empty bands): 89 s on 4 vCPUs (Intel Xeon).", "Together these used 31 vCPU-minutes."]}}